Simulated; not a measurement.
{"formula": "AgAl6", "space_group": "R-3m", "property": "relaxed structure and formation energy", "method": {"name": "r²SCAN", "program": "dft", "known_error": "On alloys and other crystals with few anions or none in our tests, it missed measured formation enthalpies by 0.05 eV per atom and volumes by 1.5% on average. Its competing phases and elements may have used one too. Put on one zero, their energies agreed within 0.13 meV per atom in nine of ten, but about one magnetic run in fifty ended in another state."}, "notes": ["A learned potential took the relaxation's first steps, and DFT finished it. No distortion of lower symmetry was looked for, except any that an order of spins or orbitals brings, so the crystal may be unstable against one.", "The hull is built from a list of measured and predicted phases of these elements, in the same method. Most of those were relaxed by a learned potential and then loosely by DFT, which in a few left the potential's cell as it was.", "In our tests the cohesive energies of 22 transition metals missed by 0.4 eV per atom on average, and a compound carries its elements' errors in proportion.", "The states at the Fermi level are averaged over about 0.1 eV.", "A label such as Al1 counts that element's sites, in the structure's order.", "The formation energy is relative to fcc Ag and fcc Al.", "Our list of phases has no other structure of this formula, so none was compared."], "values": {"formation_energy_eV_per_atom": -0.004, "energy_above_hull_meV_per_atom": 8, "cohesive_energy_eV_per_atom": 3.49, "band_gap_eV": 0.0, "states_at_fermi_level_per_eV_per_atom": 0.31, "unenhanced_sommerfeld_coefficient_mJ_per_K2_per_mol_of_atoms": 0.74, "density_g_per_cm3": 3.97, "volume_Å3_per_atom": 16.12, "magnetic_order": "none", "dimensions_of_bonding": 3, "is_polar": false, "nearest_neighbours_Å": {"Al–Al": 2.8, "Ag–Al": 2.81}, "neighbours": {"Ag": "6 Al at 2.81 Å and 6 Ag at 2.86 Å [cuboctahedron]", "Al1": "12 Al (3 at 2.81, 3 at 2.82 and 6 at 2.86 Å) [cuboctahedron]", "Al2": "9 Al (3 at 2.80 and 6 at 2.86 Å) and 3 Ag at 2.81 Å [cuboctahedron]", "Al3": "12 Al (3 at 2.80, 3 at 2.81 and 6 at 2.86 Å) [cuboctahedron]"}, "lowest_mixture_of_other_formulas": [{"formula": "Al", "share_of_atoms": 0.714}, {"formula": "AgAl", "space_group": "Pmmn", "share_of_atoms": 0.286, "formation_energy_eV_per_atom": -0.043, "structure_is_from": "Alexandria"}], "energy_above_that_mixture_meV_per_atom": 8}, "structure": {"cell": {"a": 2.862, "c": 47.739}, "sites": [["Ag", "3a", 0, 0, 0], ["Al", "6c", 0, 0, 0.1427], ["Al", "6c", 0, 0, 0.2857], ["Al", "6c", 0, 0, 0.4284]], "relaxed_in": "r²SCAN", "before_relaxation": {"source": "a calculated one from the Alexandria database", "space_group": "R-3m", "cell": {"a": 2.845, "c": 50.059}, "sites": [["Ag", "3a", 0, 0, 0], ["Al", "6c", 0, 0, 0.1426], ["Al", "6c", 0, 0, 0.2861], ["Al", "6c", 0, 0, 0.4279]]}}, "notes_on_the_results": {"notes": ["The relaxed crystal is itself among the listed phases, one from Alexandria.", "No moments survive from a start with parallel spins."]}, "run_times": {"relaxation_and_ground_state": ["The learned potential PET-MAD, first guess at the structure, which DFT may not use (7 atoms): 12 s on 4 vCPUs (AMD EPYC).", "r²SCAN single point, 4 runs (7 atoms): from 5 s (100 k-points, spin-polarised) to 8 s (968 k-points) on 4 vCPUs (AMD EPYC), summing to 25 s.", "r²SCAN relaxation (7 atoms, 338 k-points, 10 steps): 12 s on 4 vCPUs (AMD EPYC).", "r²SCAN relaxation (7 atoms, 968 k-points, 5 steps): 10 s on 16 vCPUs (AMD EPYC).", "r²SCAN single point with band energies (7 atoms, 392 k-points, bands at 228 k-points): 15 s on 4 vCPUs (AMD EPYC).", "Together these used 6.9 vCPU-minutes."]}}